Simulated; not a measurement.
{"formula": "Fr2LuAgBr6", "space_group": "Fm-3m", "property": "refractive index and optical absorption", "method": {"name": "r²SCAN+rVV10 by independent particles, moved to HSE06's gap, without excitons, local fields, phonons or spin–orbit coupling", "program": "dft", "known_error": "In our tests on 54 crystals with direct gaps over 1.2 eV, it missed the refractive index measured below the gap by 3% on average, while Abbe numbers were about a quarter too high, and absorption near the edge was often only half the measured."}, "notes": ["The onsets rest on HSE06's gap, which is too narrow in such halides, and leave out excitons, which lower a real edge and so take back part of that error. In our tests on five, that gap lay from 1.5 eV under the measured edge of absorption to 0.3 above it.", "Coordinates of k are in the reciprocal axes of the conventional cell.", "The remaining notes are on the crystal's structure and ground state.", "Nearly all the compounds of Fr from which the hull is built are copies of like elements' compounds, so a missing competing phase is likelier than usual.", "r²SCAN+rVV10 puts Cu's and Ag's filled d levels too high, so such a compound's gap is typically 1 to 2 eV too narrow, and can close.", "With spin–orbit coupling a gap in r²SCAN+rVV10 is usually too narrow, so it needn't be nearer the real one than the gap without."], "caution": "Some of these results are doubtful; see the notes after them.", "structure": {"cell": {"a": 11.106}, "sites": [["Fr", "8c", 0.25, 0.25, 0.25], ["Ag", "4a", 0, 0, 0], ["Lu", "4b", 0.5, 0.5, 0.5], ["Br", "24e", 0.2546, 0, 0]], "relaxed_in": "r²SCAN+rVV10", "starting_structure": "a guess, made by putting other elements into another crystal's structure, with its cell estimated from like compounds, by learned potentials and a fit to DFT's volumes"}, "values": {"refractive_index_at_long_wavelengths": 1.89, "electronic_permittivity": 3.56, "refractive_index_at_589_nm": 1.93, "abbe_number": 29, "onset_of_direct_absorption_at_1_per_μm_eV": 4.77, "onset_above_band_gap_eV": 0.44, "onset_of_direct_absorption_at_10_per_μm_eV": 5.21, "direct_absorption_at_589_nm_per_μm": 0, "efficiency_of_an_ideal_solar_cell_0.5_μm_thick_by_direct_absorption_percent": 0.0}, "ground_state": {"method": "r²SCAN+rVV10", "program": "dft", "energy_above_hull_meV_per_atom": 0, "magnetic_order": "none"}, "notes_on_the_results": {"notes": ["Every transition is moved up by 0.68 eV, which makes the least direct gap 4.77 eV, as in HSE06. The band gap in HSE06 is 4.33 eV, and without phonons nothing is absorbed between the two.", "The transition across r²SCAN+rVV10's least direct gap, at a point near k = (0.11, 0, 0), is weak: its Kane energy 2|p|²/m is 0.83 eV, as a mean over polarisations. The first transition at that point whose mean Kane energy is 1 eV or more lies 0.32 eV higher.", "Up to 12 eV, the mean ε₂, smoothed by 0.1 eV, has peaks of 2.4 at 5.4 eV, 5.7 at 6.5 eV and 4.6 at 7.6 eV.", "Spin–orbit coupling, which is left out, narrows the least direct gap by 0.13 eV, and may move the onsets by as much."]}, "run_times": {"this_property": ["HSE06 single point with band energies (10 atoms, 16 k-points, bands at 3 k-points): 16 s on 16 vCPUs (AMD EPYC).", "r²SCAN+rVV10 single point with independent-particle optics, 2 runs (10 atoms, 4×4×4 k-mesh): 31 s (1 k-point for the optics, 33 empty bands) and 2.3 min (64 empty bands, k·p interpolation between the k-points) on 4 vCPUs.", "Together these used 15 vCPU-minutes."]}}